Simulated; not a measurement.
{"formula": "VFeIrPt", "space_group": "Pmmm", "property": "magnetocrystalline anisotropy and orbital moments", "method": {"name": "r²SCAN with spin–orbit coupling, in the projected form, by second variation, summed by tetrahedra", "program": "dft", "known_error": "On 20 ferromagnetic metals in our tests, given their measured structures and orders, it had the measured easy direction for 16 and the anisotropy constant within a factor of two for 10, but another order can reverse its sign. r²SCAN has no unique form for spins that can tilt. On 60 random magnets with small cells, in the DFT code but with smearing, older PAW data and coarser k-meshes, the spin–orbit part in its multicollinear form, which we trust less, differed from the projected form's by a median of 21%, and had the other sign for 6. In the projected form, second variation came within 10% of self-consistent runs for 56 of the 58 of those that had both."}, "notes": ["In the calculated order, spins are opposed in all of the Fe–V pairs at 2.73 Å and in none of the Fe–Fe pairs at 3.69 Å. The real crystal's pattern can be another.", "The anisotropy field is 2K/M, the magnetic hardness is √(K/μ₀M²), and the bound on the energy product is for a coercivity as large as that field.", "With so heavy an element, second variation can be a third off a self-consistent result.", "The anisotropy is for 0 K, and includes the dipolar energy. We haven't tested the orbital moments against measurements.", "The remaining notes are on the crystal's structure and ground state.", "r²SCAN puts the magnetic metals Cr, Fe and Co too low in energy beside many of their compounds, so one that has been made can seem unstable, most of all where that element is among its competing phases.", "r²SCAN can give a metal moments that are too large, or that the real one lacks, and can choose the wrong order."], "values": {"anisotropy_constant_MJ_per_m3": 3.55, "anisotropy_energy_meV_per_magnetic_atom": 0.61, "easy_axis": "b", "hard_axis": "c", "direction_is_clear_of_the_k_point_error": true, "anisotropy_field_T": 25, "magnetic_hardness_parameter": 5.82, "bound_on_the_energy_product_kJ_per_m3": 26, "spin_magnetisation_T": 0.36, "orbital_moments_μB": {"spins along b": {"V": -0.005, "Fe": 0.079, "Ir": 0.068, "Pt": 0.037}, "spins along a": {"V": 0.006, "Fe": 0.065, "Ir": 0.072, "Pt": 0.028}}}, "structure": {"cell": {"a": 3.693, "b": 3.824, "c": 3.896}, "sites": [["V", "1a", 0, 0, 0], ["Fe", "1g", 0, 0.5, 0.5], ["Ir", "1f", 0.5, 0.5, 0], ["Pt", "1d", 0.5, 0, 0.5]], "relaxed_in": "r²SCAN", "starting_structure": "a calculated one from the Alexandria database"}, "ground_state": {"method": "r²SCAN", "program": "dft", "energy_above_hull_meV_per_atom": 11, "magnetic_order": "ferrimagnetic"}, "notes_on_the_results": {"notes": ["Spin–orbit coupling is added to the collinear state by second variation. In r²SCAN the spin moments within atomic spheres are V −1.58, Fe 3.10, Ir 0.37, Pt 0.14 μB. The magnetic atoms are taken to be those of V and Fe.", "The easiest direction is b. Spins along a cost 0.61 meV per magnetic atom more, and along c, the hardest, 1.01. The barrier between the first two is K = 3.55 MJ/m³, to within about 0.11 from the k-points and how they are summed.", "In meV per magnetic atom, the energy along a less that along b is made of +0.64 from spin–orbit coupling in second variation with smearing, +0.01 from removing the smearing and −0.04 from the dipolar fields between the atoms (without a sample's shape). Half the change in each element's spin–orbit energy is V −0.03, Fe +0.32, Ir +0.10, Pt +0.39. That splits what two elements cause together equally between them, and would add up to the first part if second order were exact.", "Orbital moments are means over a site's atoms, projected on orthogonalised (Löwdin) atomic orbitals, in second variation, and positive where parallel to the atom's spin.", "The dipolar part is summed over the spin density of the run without spin–orbit coupling. It leaves out each atom's field on itself, taking an atom to be all the points that lie nearest to it.", "In its projected form, r²SCAN sees the spin density only along the direction that is being tested, so a tilt of the spins away from that direction has no exchange field.", "The finest k-mesh has 18,522 points. The directions' energies are summed on it by tetrahedra, which have no smearing but converge more slowly with the k-mesh. The density, the spin and orbital moments and the elements' shares have a Gaussian smearing of 0.1 eV. The PAW data and the cutoff, of 627 eV, are the defaults of the DFT code."]}, "run_times": {"this_property": ["r²SCAN single point (4 atoms, 686 k-points, spin-polarised): 25 s on 4 vCPUs (Intel Xeon).", "NumPy and SciPy, dipolar sum over the spin density: 2 s on 4 vCPUs (Intel Xeon).", "r²SCAN single point with force-theorem magnetic anisotropy, continued from the converged state, 2 runs (4 atoms, 686 k-points, spin-polarised): 3.1 min (5,488-point k-mesh for the non-self-consistent bands) and 5.9 min (18,522-point k-mesh for the non-self-consistent bands) on 4 vCPUs (Intel Xeon).", "Together these used 38 vCPU-minutes."]}}